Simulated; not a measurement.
{"formula": "Ge2MoF8", "space_group": "P-1", "property": "effective masses", "method": {"name": "r²SCAN+U+rVV10 without spin–orbit coupling or phonons, as the bare bands' conductivity masses, averaged over each edge's carriers at 300 K", "program": "The DFT code and BoltzTraP2 26.3.1"}, "notes": ["A carrier's mass is the harmonic mean over directions.", "The distance to the next band is the least at one k-point, among the states within 0.1 eV of the edge.", "A density-of-states mass is that of one band with both spins which would hold as many carriers.", "The moments are held in their order, which a real crystal may have lost at 300 K. Another order, even of nearly the same energy, can halve or double a heavy mass.", "These masses can depend strongly on the U, and with the same U two codes differed by a quarter in one of our tests. Real carriers in such a crystal may hop as small polarons, which are left out.", "Coordinates of k are in the reciprocal axes of the conventional cell.", "The remaining notes are on the crystal's structure and ground state.", "r²SCAN+U+rVV10 can choose the wrong magnetic order, or give one to a crystal that really has none."], "caution": "Some of these results are doubtful; see the notes after them.", "structure": {"cell": {"a": 4.921, "b": 5.304, "c": 6.498, "alpha": 75.03, "beta": 72.01, "gamma": 87.57}, "sites": [["Ge", "2i", 0.2868, 0.3976, 0.3298], ["Mo", "1a", 0, 0, 0], ["F", "2i", 0.093, 0.6989, 0.5282], ["F", "2i", 0.1708, 0.6453, 0.086], ["F", "2i", 0.249, 0.144, 0.1287], ["F", "2i", 0.29, 0.0922, 0.7156]], "relaxed_in": "r²SCAN+U+rVV10 (U = 2.7 eV on Mo)", "starting_structure": "a calculated one from the Alexandria database"}, "values": {"electron_mass_mₑ": 8.9, "electron_masses_by_direction_mₑ": {"at 4° from [110]": 5.3, "at 7° from the normal to the ab plane": 8.6, "at 6° from [1−10]": 30}, "electron_mass_within_layers_mₑ": 9.0, "electron_density_of_states_mass_mₑ": 4.4, "effective_density_of_conduction_states_at_300_K_per_cm3": 2.4e+20, "conduction_bottom_at": "zone-boundary point k = (0.5, −0.5, 0)", "distance_to_the_next_conduction_band_of_its_spin_eV": 2.03, "distance_to_the_conduction_bottom_of_the_other_spin_eV": 1.06, "hole_mass_mₑ": 5.3, "hole_masses_by_direction_mₑ": {"at 10° from [10−1]": 2.5, "at 20° from [1−10]": 8.0, "at 18° from [111]": 33}, "hole_mass_within_layers_mₑ": 5.6, "hole_density_of_states_mass_mₑ": 5.6, "effective_density_of_valence_states_at_300_K_per_cm3": 3.3e+20, "valence_top_at": "zone-boundary point k = (0, 0.5, 0.5)", "distance_to_the_next_valence_band_of_its_spin_eV": 0.25, "distance_to_the_valence_top_of_the_other_spin_eV": 0.68}, "ground_state": {"method": "r²SCAN+U+rVV10", "program": "dft", "energy_above_hull_meV_per_atom": 106, "magnetic_order": "ferromagnetic", "kind_of_order_is_decided_in_this_method": false}, "notes_on_the_results": {"notes": ["The remaining notes are on the crystal's structure and ground state.", "The crystal's relaxation moved far from the starting structure.", "The magnetic order is undecided, since the lowest states are too close to rank with confidence.", "The gap depends on the order: in r²SCAN+U+rVV10 and on the same k-points, another state, with opposed spins and no net moment, has a gap that is 0.14 eV wider.", "The gap in r²SCAN+U+rVV10 may be too narrow, but a U on Mo or W can also open a gap in a crystal that is really a metal."], "on_the_method": {"known_error": "We have no test on magnets or on bands as narrow as its electrons' and holes', whose masses depend strongly on the functional and the U, and whose real carriers often hop as small polarons."}}, "run_times": {"this_property": ["r²SCAN+U+rVV10 single point with band energies, 4 runs (11 atoms, 280 k-points, spin-polarised): from 21 s (bands at 194 k-points) to 28 s (bands at 320 k-points) on 16 vCPUs (AMD EPYC), summing to 1.7 min.", "BoltzTraP2, band interpolation and Boltzmann transport (11 atoms, 3 bands, 453 irreducible k-points): 4 s on 4 vCPUs (AMD EPYC).", "Together these used 27 vCPU-minutes."]}}